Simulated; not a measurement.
{"formula": "ScB2", "space_group": "P6/mmm", "property": "relaxed structure and ground state", "method": {"name": "LDA", "program": "dft", "in_general": "The crystal is relaxed with density functional theory in a plane-wave PAW code, using LDA, the local density approximation, with spin. DFT starts from a learned potential's guess (PET-MAD or PET-OMat) where that lies near the starting structure, and from the starting structure too where the guess goes far. A few collinear magnetic orders are tried wherever a moment survives, and the relaxation keeps the starting symmetry unless such an order lowers it. All this is at 0 K, for perfectly ordered crystals, without zero-point energy, spin–orbit coupling, a Hubbard U or long-range dispersion forces.", "caveats": ["Its PAW files were made for PBE, and in tests two programs' LDA formation energies typically differed by 0.01 eV per atom, and by 0.02 in oxides."]}, "values": {"volume_Å3_per_atom": 9.58, "density_g_per_cm3": 3.85, "formation_energy_eV_per_atom": -0.919, "band_gap_eV": 0.0, "magnetic_order": "none"}, "structure": {"cell": {"a": 3.099, "c": 3.456}, "sites": [["Sc", "1a", 0, 0, 0], ["B", "2d", "1/3", "2/3", 0.5]], "relaxed_in": "LDA", "starting_structure": "a measured one from the Crystallography Open Database", "before_relaxation": {"space_group": "P6/mmm", "cell": {"a": 3.15, "c": 3.52}, "sites": [["Sc", "1a", 0, 0, 0], ["B", "2d", "1/3", "2/3", 0.5]]}}, "measured": ["Measured at an unlisted temperature: a = 3.150 Å and c = 3.520 Å (Inorganic Materials (USSR) 3, 1304, 1967; COD 1510831). The relaxed volume is 5.0% smaller."], "notes_on_the_results": {"notes": ["Relaxed ScB₂: space group P6/mmm, 3 atoms in the primitive cell, 9.58 Å³ per atom, 3.85 g/cm³", "Neighbours: Sc has 12 B at 2.49 Å and 8 Sc (6 at 3.10 and 2 at 3.46 Å). B has 3 B at 1.79 Å and 6 Sc at 2.49 Å.", "Formation energy: −0.919 eV per atom, from hcp Sc (space group P6_3/mmc) and α-rhombohedral B (space group R-3m).", "Magnetism: no moments. No lower state came from starting with parallel spins.", "Band gap (LDA): none, so it is a metal. The density of states at the Fermi level, averaged over about 0.1 eV, is 0.31 per eV per atom."]}, "run_times": {"this_calculation": ["LDA single point, 4 runs (3 atoms): from 1 s (448 k-points, spin-polarised) to 3 s (1,210 k-points, spin-polarised, light settings) on 4 vCPUs, summing to 6 s.", "LDA relaxation, 2 runs (3 atoms, 5 steps): 3 s (1,584 k-points) and 9 s (8,379 k-points) on 4 vCPUs (AMD EPYC).", "LDA single point with band energies (3 atoms, 1,859 k-points, bands at 500 k-points): 2 s on 4 vCPUs (AMD EPYC).", "Together these used 80 vCPU-seconds."]}}